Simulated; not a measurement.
{"formula": "Na3NdSc2Te6", "space_group": "C2/m", "property": "point defect", "of": {"defect": "Zr on Nd's site"}, "method": {"name": "HSE06 supercell at one k-point, with the atoms held where r²SCAN+rVV10 left them after a search in PBEsol, and corrected for its size", "program": "VASP 6.6.1, with our DFT code for the band gap and the permittivities, and pydefect 0.10.1 for the correction"}, "notes": ["Charges from +1 to −1 were calculated, in a supercell of 48 atoms whose images lie 11.7 Å apart. There, at one mean-value k-point, away from Γ, VASP relaxed ten defect structures with PBEsol, and then, with r²SCAN+rVV10, the best at each charge that the defect held. A relaxation stops, often at its first step in the second functional, once it is predicted to gain under 4 meV more in the first or 8 meV in the second, and that gain is counted. One that runs out of steps may have up to 50 meV left. The size correction (after Kumagai and Oba) uses a static permittivity of 10.4 to 19.8 by axis.", "Where Zr has a partly filled d or f shell, its levels are less sure, since its structures and spins come from semilocal functionals, and a hybrid too can misplace such a shell.", "Only the nearest neighbours are listed, so longer bonds may be left out.", "The remaining notes are on the crystal's structure and ground state.", "Nd is calculated as trivalent, with its 4f electrons held in the core, so their moment and levels are left out. Its PAW file is pslibrary's, regenerated with an added f projector that was set by agreement with VASP.", "Without spin–orbit coupling, a narrow gap in r²SCAN+rVV10 of a compound of Sb, Te, Hg or Tl can be too wide as well as too narrow.", "With spin–orbit coupling a gap in r²SCAN+rVV10 is usually too narrow, so it needn't be nearer the real one than the gap without.", "The ground state's values with spin–orbit coupling are our DFT code's without it, plus the changes that VASP finds in r²SCAN, since our DFT code can't add it with our PAW files that hold 4f electrons in the core."], "caution": "The crystal's structure or ground state is in some doubt; see the notes after the results.", "structure": {"cell": {"a": 7.481, "b": 12.965, "c": 7.824, "beta": 108.7}, "sites": [["Na", "2a", 0, 0, 0], ["Na", "4g", 0, 0.3402, 0], ["Nd", "2d", 0, 0.5, 0.5], ["Sc", "4h", 0, 0.1679, 0.5], ["Te", "4i", 0.2237, 0, 0.7283], ["Te", "8j", 0.2468, 0.1761, 0.2702]], "relaxed_in": "r²SCAN+rVV10", "starting_structure": "a calculated one from the Alexandria database"}, "values": {"host_band_gap_eV": 1.52, "stable_charges": [1, 0], "transition_levels": [{"charges": "+1/0", "above_valence_band_eV": 1.08, "below_conduction_band_eV": 0.44}]}, "ground_state": {"method": "r²SCAN+rVV10", "program": "our DFT code", "energy_above_hull_meV_per_atom": 12, "magnetic_order_without_4f_moments": "none"}, "notes_on_the_results": {"notes": ["VASP then ran HSE06 on four of the defect's structures and on the perfect cell, with the atoms held. Those are the states that were stable in r²SCAN or might become so, with any other spin that lay lowest in PBEsol but that neither of the two could hold, and the hybrid hasn't tested any other charge. The valence-band top is the perfect cell's highest level, moved by r²SCAN's step from its k-point to the true top, and the gap of 1.5 eV is HSE06's by our DFT code. These values leave out spin–orbit coupling, which narrows the ground state's gap by 0.28 eV. The 4f electrons of Nd are held in the core, so any band edge, level or trapping that they would bring is left out.", "As the Fermi level rises through the gap, the defect's charge goes from +1 to 0. (+1/0) lies 1.08 eV above the valence-band top and 0.44 eV below the conduction-band bottom. No negative state was found to be stable in the gap (though the crossing (0/−1) lies only 0.08 eV inside the conduction band).", "Counting from the valence-band top, the study from r²SCAN+rVV10's energies, in the same gap, has (+1/0) at 1.01 eV; (0/−1) at 1.39 eV.", "At a charge of +1, it has 6 Te at 2.94 Å, where Nd had 6 Te at 3.14 Å. At a charge of 0, with one unpaired electron and 73% of the atoms' spin on one Zr, it has 6 Te at 2.99 Å, where Nd had 6 Te at 3.14 Å.", "The remaining notes are on the crystal's structure and ground state.", "The ground state's band edges weren't searched for again with spin–orbit coupling, so its gap with that may be too wide."], "on_the_method": {"known_error": "Twenty donors' levels were 0.13 eV from measured ones on average, but the eight deeper than 0.1 eV were 0.3 off and the worst 1.2."}}, "run_times": {"this_property": ["Our DFT code, r²SCAN single point, 2 runs (12 atoms): 13 s (3×3×3 k-mesh) and 31 s (108 k-points) on 4 vCPUs (Intel Xeon).", "Our DFT code, r²SCAN single point with band energies (12 atoms, 3×3×3 k-mesh, bands at 69 k-points): 12 s on 16 vCPUs (Intel Xeon).", "Our DFT code, r²SCAN single point with band energies, 3 runs (12 atoms): from 18 s (3×3×3 k-mesh, bands at 15 k-points) to 25 s (3×3×3 k-mesh, bands at 32 k-points) on 4 vCPUs (Intel Xeon), summing to 62 s.", "Our DFT code, HSE06 single point with band energies (12 atoms, 45 k-points, bands at 4 k-points): 3.9 min on 16 vCPUs (Intel Xeon).", "Our DFT code, r²SCAN DFPT Γ-point phonons, permittivity and Born charges with their ground state (12 atoms, 45 k-points, 96-point k-mesh for the field's response in a reduced basis): 13 min on 16 vCPUs (AMD EPYC).", "Our DFT code, r²SCAN DFPT permittivity and Born charges with their ground state (12 atoms, 180 k-points, 640-point k-mesh for the field's response in a reduced basis): 23 min on 16 vCPUs (Intel Xeon).", "pydefect, finite-size charge corrections, 17 runs: 2 to 5 s each on 4 vCPUs, summing to 45 s.", "Its runs, timed or not, include those on the perfect crystal, and the semilocal search for the defect's structures."]}}